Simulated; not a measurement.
{"formula": "Zr2Pt9Au", "space_group": "P4/mmm", "property": "orbital make-up of the electronic states", "method": {"name": "r²SCAN, with Löwdin's projections of the states", "program": "our DFT code", "known_error": "In our tests on 61 crystals, our DFT code and VASP agreed within 0.05 eV on a centre and 1 point on a share nine times in ten, but another choice of orbitals often changes a share by 10 to 60% of itself, and typically moves a centre by 0.1 eV, or by 0.3 for an early metal's d and 0.7 for a metal's p."}, "notes": ["Our DFT code projects the states on free atoms' orbitals, made orthogonal by Löwdin's method, and our own script averages over energy, so counts and shares are approximate.", "A shell's centre is the mean energy of the middle 80% of its filled states, over all its element's atoms, and its marks are the means around their 10% and 90% points. Its count includes its share of the bonds, so a formally empty shell has one too.", "Energies are from the Fermi level, and states are counted down to −12 eV, or −17 for Zr 4d. A shell may have gaps between its marks, so its centre is a mean and needn't be a level. Weight in a distant band can pull a mark far out, and the centre too.", "Densities of states are of both spins, and are converged to about 5%, except beside narrow peaks and in dips. Those at the Fermi level are averaged over about 0.1 eV, so beside a steep edge they take in its tail.", "The rest of the states lies in shells that aren't named, such as most elements' outer s, or in no orbital, as between the atoms. Most metals' empty p shells aren't projected on, so their neighbours' counts and shares take in part of that weight.", "These states are calculated without spin–orbit coupling, which would split Au 5d and Pt 5d."], "structure": {"cell": {"a": 3.998, "c": 12.113}, "sites": [["Zr", "2g", 0, 0, 0.329], ["Pt", "1c", 0.5, 0.5, 0], ["Pt", "2e", 0, 0.5, 0.5], ["Pt", "2h", 0.5, 0.5, 0.3353], ["Pt", "4i", 0, 0.5, 0.1707], ["Au", "1a", 0, 0, 0]], "relaxed_in": "r²SCAN", "starting_structure": "a calculated one from the Alexandria database"}, "values": {"filled_shells": {"Zr 4d": {"electrons_per_atom": 2.9, "centre_eV": -3.73, "lower_mark_eV": -6.3, "upper_mark_eV": -1.1}, "Pt 5d": {"electrons_per_atom": 9.0, "centre_eV": -3.38, "lower_mark_eV": -5.8, "upper_mark_eV": -1.0}, "Au 5d": {"electrons_per_atom": 9.7, "centre_eV": -4.19, "lower_mark_eV": -6.1, "upper_mark_eV": -1.4}}, "states_at_the_fermi_level_per_eV_per_atom": 0.64, "mean_states_per_eV_per_atom_in_ranges_from_the_fermi_level": {"−1.5 to 0 eV": 0.91, "−0.3 to 0 eV": 0.81, "0 to 0.3 eV": 0.52, "0 to 1.5 eV": 0.24}, "shares_at_the_fermi_level_percent": {"Pt 5d": 79, "Zr 4d": 6, "Au 5d": 3, "the rest": 12}, "states_at_the_fermi_level_per_eV_per_atom_of_its_element": {"Zr 4d": 0.23, "Pt 5d": 0.67, "Au 5d": 0.26}}, "ground_state": {"method": "r²SCAN", "program": "our DFT code", "energy_above_hull_meV_per_atom": 11, "magnetic_order": "none"}, "notes_on_the_results": {"notes": ["Within 1.5 eV of the Fermi level the density of states, per eV and atom and averaged over about 0.1 eV, is highest (1.28) at −1.30 eV. Within 1.5 eV of the Fermi level it is lowest (0.047) at +0.90 eV."]}, "run_times": {"this_property": ["Our DFT code, r²SCAN single point with density of states (12 atoms, 243 k-points, 1,734-point k-mesh for the density of states): 47 s on 16 vCPUs (Intel Xeon)."]}}